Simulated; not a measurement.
{"formula": "YBiS3", "space_group": "P2_1/m", "property": "one free layer's structure and bands, and the energy to peel it off the crystal", "method": {"name": "r²SCAN+rVV10, with HSE06 for the gap that is marked so", "program": "dft", "known_error": "In our tests its exfoliation energies lay within the wide scatter of measurements for three crystals and 35% under the one measurement for a fourth, the gaps of 11 monolayers were on average a fifth narrower than tunnelling spectra give on a substrate (which itself narrows them), and the ionisation energies of three dichalcogenides were within 0.15 eV of the usual values on a substrate, so that with the narrow gaps their affinities came out 0.4 to 0.6 eV too large, while wide-gap BN's ionisation energy was 1.5 eV too small. Those tests were all without HSE06."}, "notes": ["X lies along the layer's a, and Y along its b.", "The layer's other figures leave out spin–orbit coupling.", "The shortest contact between the crystal's layers is S–S.", "The layer was relaxed with about 14 Å of vacuum between its images, keeping its symmetry, and wasn't tested for distortions or unstable vibrations. Its cell is converged to about 0.3% by its stress, with any steps made between relaxations in fixed cells.", "The space group and the ground state are the bulk crystal's, as are the sizes of the errors in the later notes, though their warnings about the method hold for the layer too.", "The remaining notes are on the crystal's structure and ground state.", "Without spin–orbit coupling, the gap in r²SCAN+rVV10 of a compound of Pb, Bi or Po can be far wider than the real one, as it is in PbTe and Bi₂Te₃.", "With spin–orbit coupling a gap in r²SCAN+rVV10 is usually too narrow, so it needn't be nearer the real one than the gap without."], "caution": "Some of these results are doubtful; see the notes after them.", "structure": {"free_layer": {"layer_group_in_its_standard_setting": "p2_1/m11", "cell": {"a": 3.98, "b": 7.062, "gamma": 90.0}, "columns": ["element", "x", "y", "height_Å"], "atoms": [["Y", 0.25, 0.9256, -1.761], ["Y", 0.75, 0.0744, 1.761], ["Bi", 0.75, 0.4167, -1.856], ["Bi", 0.25, 0.5833, 1.856], ["S", 0.25, 0.5885, -3.149], ["S", 0.75, 0.0941, -3.126], ["S", 0.75, 0.7783, -0.077], ["S", 0.25, 0.2217, 0.077], ["S", 0.25, 0.9059, 3.126], ["S", 0.75, 0.4115, 3.149]], "relaxed_in": "r²SCAN+rVV10"}, "bulk_crystal": {"cell": {"a": 7.118, "b": 3.995, "c": 9.071, "beta": 90.48}, "sites": [["Y", "2e", 0.0751, 0.25, 0.1959], ["Bi", "2e", 0.4149, 0.25, 0.8017], ["S", "2e", 0.096, 0.25, 0.6577], ["S", "2e", 0.4174, 0.25, 0.3399], ["S", "2e", 0.7824, 0.25, 0.9899]], "relaxed_in": "r²SCAN+rVV10", "starting_structure": "a calculated one from the Alexandria database"}}, "values": {"exfoliation_energy_meV_per_Å2": 16.6, "exfoliation_energy_meV_per_atom": 47, "layer_band_gap_eV": 2.08, "layer_gap_is_direct": false, "layer_least_direct_gap_eV": 2.51, "layer_valence_top_at": "Y", "layer_conduction_bottom_at": "Γ", "layer_band_gap_hse06_eV": 2.45, "layer_band_gap_with_spin_orbit_eV": 1.65, "layer_ionisation_energy_eV": 6.66, "layer_electron_affinity_eV": 4.58, "layer_magnetic_order": "none", "layer_thickness_between_outermost_nuclei_Å": 6.3, "layer_strain_when_freed_percent": {"least": -0.8, "greatest": -0.4}, "layer_spacing_in_the_crystal_Å": 9.07, "shortest_contact_between_layers_Å": 3.69}, "ground_state": {"method": "r²SCAN+rVV10", "program": "dft", "energy_above_hull_meV_per_atom": 53, "magnetic_order": "none"}, "notes_on_the_results": {"notes": ["Where the edges lie is less sure than the gap, since other valleys may come close.", "In HSE06, by the DFT code, at the same positions and without spin–orbit coupling, the layer's gap is 2.45 eV, indirect by 0.43 eV. The crystal's gap in HSE06 is 2.17 eV.", "In the DFT code's r²SCAN+rVV10, the layer's gap is 1.65 eV with spin–orbit coupling and 2.08 eV without."]}, "run_times": {"this_property": ["r²SCAN+rVV10 single point, 13 runs (10 atoms): from 10 s (72 k-points) to 18 s (24 k-points, cell with vacuum) on 4 vCPUs (AMD EPYC), summing to 2.9 min.", "r²SCAN+rVV10 relaxation in a fixed cell, 4 runs (10 atoms, 24 k-points, cell with vacuum): from 8 s (7 steps) to 11 s (5 steps) on 16 vCPUs (AMD EPYC), summing to 38 s.", "r²SCAN+rVV10 single point with band energies, 6 runs (10 atoms): from 7 s (18 k-points, bands at 30 k-points) to 15 s (18 k-points, bands at 44 k-points) on 16 vCPUs (AMD EPYC), summing to 72 s.", "r²SCAN+rVV10 single point with band energies, 4 runs (10 atoms): from 12 s (18 k-points, bands at 5 k-points) to 14 s (18 k-points, bands at 15 k-points) on 4 vCPUs (AMD EPYC), summing to 53 s.", "HSE06 single point with band energies (10 atoms, 18 k-points, bands at 3 k-points, cell with vacuum): 20 s on 32 vCPUs (AMD EPYC).", "HSE06 single point with band energies (10 atoms, 36 k-points, bands at 1 k-point): 17 s on 16 vCPUs (AMD EPYC).", "r²SCAN+rVV10+SOC single point with band energies, 2 runs (10 atoms, 15 k-points, cell with vacuum): 20 s (bands at 16 k-points) and 23 s (with a search for the band edges over many further k-points) on 16 vCPUs (AMD EPYC).", "Together these used 71 vCPU-minutes."]}}